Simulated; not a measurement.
{"title": "Ga(C₂H₅)₃(g) → Ga(C₂H₅)₂* + C₂H₅*, at the two atoms of one dimer (bare As and bare As) on InAs(001)-β2(2×4)", "sort": "dissociative adsorption", "process": "epitaxy on InAs from the vapour, or its doping, pretreatment or contamination", "equation": "Ga(C₂H₅)₃(g) → Ga(C₂H₅)₂* + C₂H₅*", "surface": "InAs(001)-β2(2×4): two As dimers on top and one in a trench. It is clean. The site is the two atoms of one dimer (As and As), which are bare. That dimer is a top one. In the equation, * marks a group on the surface.", "molecules": ["triethylgallium"], "series": [{"series": "dissociative adsorption, as the crystal changes (reaction: Ga(C₂H₅)₃(g) → Ga(C₂H₅)₂* + C₂H₅*; face: (001)-β2(2×4); cover of the other sites: none; at the two atoms of one dimer (bare As and bare As))", "what_changes": "the crystal", "here": "InAs"}, {"series": "dissociative adsorption, as the reaction changes (crystal: InAs; face: (001)-β2(2×4); cover of the other sites: none; at the two atoms of one dimer (bare As and bare As))", "what_changes": "the reaction", "here": "Ga(C₂H₅)₃(g) → Ga(C₂H₅)₂* + C₂H₅*"}, {"series": "dissociative adsorption, as the face changes (reaction: Ga(C₂H₅)₃(g) → Ga(C₂H₅)₂* + C₂H₅*; crystal: InAs; cover of the other sites: none)", "what_changes": "the face", "here": "(001)-β2(2×4), at the two atoms of one dimer (bare As and bare As)"}, {"series": "dissociative adsorption, as the site changes (reaction: Ga(C₂H₅)₃(g) → Ga(C₂H₅)₂* + C₂H₅*; crystal: InAs; face: (001)-β2(2×4); cover of the other sites: none)", "what_changes": "the site", "here": "at the two atoms of one dimer (bare As and bare As)"}], "method": {"slab": "The slab has 7 atomic layers, and was built at the bulk's r²SCAN+rVV10 lattice constants. Its lowest two layers are held, as is the underside's ending of H on three dangling bonds in four. The top's reconstruction and cover were chosen, and weren't tested against others. For this record DFT relaxed all but the 56 held atoms of the slab's 124 (In₄₄As₅₆H₂₄), in a periodic cell of 17.20 by 17.20 Å at 90° (2.96 nm²) that is 27.5 Å high.", "dft": "Plane-wave PAW DFT in our DFT code, with a cutoff of 510 eV (around which the plane waves fade out), the single k-point (0.25, 0.25), Gaussian smearing of 0.02 eV and a dipole correction. Each gas is one molecule in a box, at the same cutoff. Structures were converged on r²SCAN+rVV10's own forces, to 0.03 eV/Å unless a doubt says otherwise, by our optimiser, in which a learned potential only chooses the next point. Each energy is then a single point with a search for lower electronic states, magnetic ones included. The values in HSE06-D3(BJ), rev-vdW-DF2 and RPBE are such single points on r²SCAN+rVV10's structures, and not those methods' own minima or saddles. RPBE has no dispersion term, so can put a state that dispersion binds, as it does a large adsorbed molecule, far too high. The values on a finer k-mesh are single points on the same structures. VASP 6.6.1 repeated r²SCAN+rVV10's single points, with its own PAW datasets and a cutoff of 600 eV.", "search": "Paths were searched with the potential PET-MAD (PET-MAD-S 1.6, learned from r²SCAN without spin), with D3(BJ) added. From 2 choices of reacting atoms it relaxed 156 poses with the bonds half made, tried to climb from 21 of them to saddles, and drove the bonds from 10 other starts, and found 13 paths, repeats included. 6 of the lowest paths were then tried in DFT. The record gives one that runs downhill from the gas if there is one, and otherwise the lowest, preferring those without side reactions. Each saddle has a negative curvature in DFT, and was followed down on both sides. A lower path, or another reaction altogether, may exist. Any barrier between the gas and the path's start wasn't searched for in DFT.", "zero_point_terms": "They are harmonic, from the vibrations of 20 atoms at and around the reacting bonds, with all the others held. Each is for r²SCAN+rVV10's own states, and needn't suit a method whose value is between others. None is given for a value whose free molecule isn't wholly among those atoms.", "warnings": "The optimiser's points go through the program's interface for dynamics, which can warn of a trajectory's energy whenever the search jumps to an unrelated structure. A real change of electronic state at a given structure shows against its single point, and is then listed as a doubt."}, "known_errors": ["This sort of step missed our check against measurements. Against 3 measured activation energies of hydrides' and HCl's sticking on Si(001) and Ge(001), with zero-point terms added and the lowest of our mechanisms for each, r²SCAN+rVV10 was off by 0.33 eV on average (98% of their mean size), and too low in each. On the same structures the error was 0.26 eV (77%) in HSE06-D3(BJ), 0.21 eV (62%) in rev-vdW-DF2, 0.19 eV (57%) in RPBE. An apparent activation energy of sticking is only a rough measure of the saddle's energy from the gas.", "In 94 random steps of this kind, a second search with two to four times the tries found a path more than 0.1 eV lower, or one with no barrier, in 6, where barriers averaged 1.0 eV. Six slower ones hadn't ended, and neither search can find a mechanism that wasn't among its routes.", "On our structures, mostly of non-metals, VASP's single points repeated 133 of r²SCAN+rVV10's barriers to 0.008 eV on average (1% of their mean size), and 159 reaction energies to 0.012 eV (1%). A finer k-mesh moved such values by under 0.01 eV on average (under 1%), and by 0.17 eV at most.", "Energies are electronic ones, extrapolated to no smearing, with no zero-point, thermal or entropy terms and no spin–orbit coupling. They hold for this slab and coverage, and the slab's size wasn't varied for this case."], "reacting_bonds": {"site_and_mechanism": "Ga(C₂H₅)₂ goes to a surface As atom and C₂H₅ to the other", "bonds_to_form": ["Ga125–As6", "C126–As4"], "bonds_to_break": ["Ga125–C126"], "bonds_free_to_break_or_stay": ["As4–As6"]}, "outcome": "One saddle was found on the path.", "values": [{"quantity": "barrier", "definition": "The energy of the saddle less that of the path's start.", "eV": {"r²SCAN+rVV10": 1.14, "HSE06-D3(BJ)": 1.22, "rev-vdW-DF2": 1.06, "RPBE": 1.19, "r²SCAN+rVV10 on a finer k-mesh": 1.14, "r²SCAN+rVV10 in VASP": 1.14}, "agreement": "The slab's 3 methods with dispersion span 0.16 eV, or 14% of r²SCAN+rVV10's value.", "zero_point_term_to_add_eV": {"r²SCAN+rVV10": -0.01}}, {"quantity": "saddle's energy from the gas", "definition": "The energy of the saddle less that of the reactants apart. It's negative where the saddle lies below the gas's level.", "eV": {"r²SCAN+rVV10": 0.12, "HSE06-D3(BJ)": 0.02, "rev-vdW-DF2": 0.26, "RPBE": 1.53, "r²SCAN+rVV10 on a finer k-mesh": 0.11, "r²SCAN+rVV10 in VASP": 0.1}, "agreement": "The slab's 3 methods with dispersion agree on the sign, and span 0.24 eV, or 200% of r²SCAN+rVV10's value. RPBE, without dispersion, has the same sign as r²SCAN+rVV10."}, {"quantity": "reverse barrier", "definition": "The energy of the saddle less that of the path's end.", "eV": {"r²SCAN+rVV10": 1.87, "HSE06-D3(BJ)": 2.01, "rev-vdW-DF2": 1.68, "RPBE": 1.77, "r²SCAN+rVV10 on a finer k-mesh": 1.87, "r²SCAN+rVV10 in VASP": 1.86}, "agreement": "The slab's 3 methods with dispersion span 0.33 eV, or 18% of r²SCAN+rVV10's value.", "zero_point_term_to_add_eV": {"r²SCAN+rVV10": -0.05}}, {"quantity": "largest rise", "definition": "Each method's own largest rise from one state to a later one, between the reactants and the products, among the states that it calculated. In r²SCAN+rVV10 it's from the path's start to the saddle.", "eV": {"r²SCAN+rVV10": 1.14, "HSE06-D3(BJ)": 1.22, "rev-vdW-DF2": 1.06, "RPBE": 1.53, "r²SCAN+rVV10 on a finer k-mesh": 1.14, "r²SCAN+rVV10 in VASP": 1.14}, "agreement": "The slab's 3 methods with dispersion span 0.16 eV, or 14% of r²SCAN+rVV10's value.", "zero_point_term_to_add_eV": {"r²SCAN+rVV10": -0.01}}, {"quantity": "adsorption energy", "definition": "The energy of the path's start less that of the reactants apart. It's negative where the gas binds, before it reacts. Only places near the reacting sites were searched.", "eV": {"r²SCAN+rVV10": -1.02, "HSE06-D3(BJ)": -1.2, "rev-vdW-DF2": -0.8, "RPBE": 0.34, "r²SCAN+rVV10 on a finer k-mesh": -1.02, "r²SCAN+rVV10 in VASP": -1.03}, "agreement": "The slab's 3 methods with dispersion agree on the sign, and span 0.40 eV, or 39% of r²SCAN+rVV10's value. RPBE, without dispersion, has the opposite sign to r²SCAN+rVV10."}, {"quantity": "reaction energy", "definition": "The energy of the path's end less that of the reactants apart. It's negative where the step releases energy. The product is the minimum in which this path ends, and may not be the lowest.", "eV": {"r²SCAN+rVV10": -1.76, "HSE06-D3(BJ)": -1.99, "rev-vdW-DF2": -1.42, "RPBE": -0.24, "r²SCAN+rVV10 on a finer k-mesh": -1.76, "r²SCAN+rVV10 in VASP": -1.76}, "agreement": "The slab's 3 methods with dispersion agree on the sign, and span 0.57 eV, or 32% of r²SCAN+rVV10's value. RPBE, without dispersion, has the same sign as r²SCAN+rVV10."}], "rate_constants": {"about": "log₁₀ of rates in s⁻¹ over one saddle at one site, by harmonic transition-state theory. Each takes its method's energies, and r²SCAN+rVV10's quantum vibrations of the atoms that the zero-point terms cover, with those under 50 cm⁻¹ raised to that. The spread is that of the methods with dispersion. It isn't the whole error, since tunnelling, other paths, anharmonic motion and the other atoms' entropy are left out. None is given where a barrier is too low for the theory, or from a molecule that the method binds by under 3kT. They haven't been checked against measurements, and aren't rates of growth or etching.", "tables": [{"of": "From the path's start over the saddle. The molecule can desorb instead, so this doesn't rank gases by how readily they react.", "rates": [{"celsius": 400, "log10_per_second": {"r²SCAN+rVV10": 4.3, "HSE06-D3(BJ)": 3.7, "rev-vdW-DF2": 4.9, "RPBE": null}, "spread_in_decades": 1.2}, {"celsius": 550, "log10_per_second": {"r²SCAN+rVV10": 5.8, "HSE06-D3(BJ)": 5.4, "rev-vdW-DF2": 6.3, "RPBE": null}, "spread_in_decades": 0.9}, {"celsius": 700, "log10_per_second": {"r²SCAN+rVV10": 6.9, "HSE06-D3(BJ)": 6.5, "rev-vdW-DF2": 7.3, "RPBE": null}, "spread_in_decades": 0.8}]}, {"of": "Backwards from the path's end over the saddle.", "rates": [{"celsius": 400, "log10_per_second": {"r²SCAN+rVV10": -0.9, "HSE06-D3(BJ)": -2.0, "rev-vdW-DF2": 0.5, "RPBE": -0.2}, "spread_in_decades": 2.5}, {"celsius": 550, "log10_per_second": {"r²SCAN+rVV10": 1.6, "HSE06-D3(BJ)": 0.7, "rev-vdW-DF2": 2.8, "RPBE": 2.2}, "spread_in_decades": 2.1}, {"celsius": 700, "log10_per_second": {"r²SCAN+rVV10": 3.3, "HSE06-D3(BJ)": 2.6, "rev-vdW-DF2": 4.3, "RPBE": 3.9}, "spread_in_decades": 1.7}]}]}, "states": {"about": "All of these are r²SCAN+rVV10's, unless a key names another method. An atom's number is its place in the cell, and a bonded neighbour is any atom within about 1.3 times the sum of the covalent radii, which at a saddle can be a mere contact. Energies count from the surface before the step, with any arriving gas far away. An imaginary wavenumber is from DFT's curvature along a direction that the optimiser's model gave, so its size is a lower limit. Bader's charges are left out where their basins were doubtful, and on a slab with covalent bonds between like atoms, where their signs can mislead. Löwdin's are on another scale, and are too positive by the electrons that their orbitals miss, as their mean shows. A slab's gap and edges are those of the whole thin slab at its k-points, surface states and underside included, so they aren't the material's own. Those points omit Γ, so they can overstate even the slab's gap, and serve only to compare states. Where a molecule has no bound empty level, its LUMO is a state of its box. The dipole is the whole cell's, and is positive where its positive end is on top.", "in_order": [{"state": "the surface before the step", "is": "a minimum", "lengths_Å": {"As4–As6": 2.48}, "bonded_neighbours_Å": {"As4": "As6 2.48, In14 2.59, In13 2.71", "As6": "As4 2.48, In17 2.59, In16 2.72"}, "loewdin_charges_e": {"As4": -0.12, "As6": -0.12, "mean of all atoms": 0.03}, "gap_eV": {"r²SCAN+rVV10": 1.1, "HSE06-D3(BJ)": 1.47}, "band_edges_from_the_vacuum_eV": {"r²SCAN+rVV10": {"highest_filled": -5.26, "lowest_empty": -4.15}, "HSE06-D3(BJ)": {"highest_filled": -5.45, "lowest_empty": -3.98}}, "dipole_e_Å": -0.65}, {"state": "the arriving gas", "is": "a molecule of GaC₆H₁₅", "lengths_Å": {"Ga125–C126": 1.97}, "bonded_neighbours_Å": {"Ga125": "C133 1.97, C126 1.97, C140 1.97", "C126": "H131 1.09, H132 1.10, C127 1.53, Ga125 1.97"}, "loewdin_charges_e": {"Ga125": 0.89, "C126": -0.57, "mean of all atoms": 0.03}, "homo_lumo_gap_eV": {"r²SCAN+rVV10": 4.66, "HSE06-D3(BJ)": 5.38}}, {"state": "the path's start", "is": "a minimum", "energy_eV": -1.02, "lengths_Å": {"Ga125–As6": 4.29, "C126–As4": 3.35, "Ga125–C126": 2.01, "As4–As6": 2.47}, "bonded_neighbours_Å": {"As4": "As6 2.47, In14 2.60, In13 2.69, Ga125 2.60", "As6": "As4 2.47, In17 2.58, In16 2.71", "Ga125": "C133 1.99, C140 2.00, C126 2.01, As4 2.60", "C126": "H132 1.10, H131 1.10, C127 1.53, Ga125 2.01"}, "loewdin_charges_e": {"As4": -0.04, "As6": -0.12, "Ga125": 0.63, "C126": -0.54, "mean of all atoms": 0.03}, "gap_eV": {"r²SCAN+rVV10": 1.11, "HSE06-D3(BJ)": 1.48}, "dipole_e_Å": -0.76, "other_bonds_since_the_reactants": "As4–Ga125 formed"}, {"state": "the saddle", "is": "a saddle", "energy_eV": 0.12, "lengths_Å": {"Ga125–As6": 4.2, "C126–As4": 2.35, "Ga125–C126": 2.46, "As4–As6": 3.01}, "angles_deg": {"C126–Ga125–As6": 102, "As4–As6–Ga125": 34, "Ga125–C126–As4": 59, "As6–As4–C126": 161}, "imaginary_wavenumber_per_cm": 164, "bonded_neighbours_Å": {"As4": "C126 2.35, Ga125 2.38, In14 2.60, In13 2.73, As6 3.01", "As6": "In17 2.51, In16 2.61, As4 3.01", "Ga125": "C133 1.96, C140 1.97, C126 2.46, As4 2.38", "C126": "H131 1.09, H132 1.10, C127 1.52, As4 2.35, Ga125 2.46"}, "loewdin_charges_e": {"As4": 0.04, "As6": -0.35, "Ga125": 0.69, "C126": -0.45, "mean of all atoms": 0.03}, "gap_eV": {"r²SCAN+rVV10": 0.72, "HSE06-D3(BJ)": 1.03}, "dipole_e_Å": -0.09, "other_bonds_since_the_reactants": "As4–Ga125 formed"}, {"state": "the path's end", "is": "a minimum", "energy_eV": -1.76, "lengths_Å": {"Ga125–As6": 2.5, "C126–As4": 1.99, "Ga125–C126": 3.83, "As4–As6": 4.16}, "bonded_neighbours_Å": {"As4": "C126 1.99, Ga125 2.56, In14 2.57, In13 2.66", "As6": "Ga125 2.50, In17 2.53, In16 2.64", "Ga125": "C133 1.99, C140 2.00, As6 2.50, As4 2.56", "C126": "H132 1.09, H131 1.09, C127 1.52, As4 1.99"}, "loewdin_charges_e": {"As4": 0.1, "As6": -0.26, "Ga125": 0.45, "C126": -0.38, "mean of all atoms": 0.03}, "gap_eV": {"r²SCAN+rVV10": 1.16, "HSE06-D3(BJ)": 1.53}, "dipole_e_Å": -0.43, "other_bonds_since_the_reactants": "As4–Ga125 formed"}]}, "structures": {"about": "Positions in Å of the reacting groups and the atoms that hold them, with the vacuum along +z. The slab is periodic in its plane, so two bonded atoms may be printed a cell apart. The minima and saddles are r²SCAN+rVV10's.", "the path's start": "As4 8.58 7.45 16.09; As6 8.64 9.91 16.23; In13 6.46 6.68 14.63; In14 10.27 6.59 14.32; In16 6.53 10.52 14.65; In17 10.22 10.60 14.30; Ga125 9.40 6.19 18.22; C126 8.67 4.44 17.55; C127 7.18 4.27 17.81; H128 6.81 3.27 17.55; H129 6.93 4.43 18.86; H130 6.58 4.99 17.24; H131 8.90 4.30 16.48; H132 9.24 3.65 18.07; C133 8.43 7.09 19.70; C134 7.05 7.64 19.38; H135 7.10 8.44 18.63; H136 6.38 6.88 18.98; H137 6.56 8.07 20.26; H138 8.35 6.35 20.51; H139 9.07 7.88 20.09; C140 11.39 6.39 18.16; C141 12.11 6.19 16.83; H142 13.20 6.17 16.91; H143 11.81 5.26 16.34; H144 11.90 7.04 16.15; H145 11.67 7.36 18.59; H146 11.76 5.64 18.87", "the saddle": "As4 8.55 6.97 16.16; As6 8.61 9.97 16.32; In13 6.35 6.66 14.58; In14 10.30 6.57 14.28; In16 6.59 10.59 14.80; In17 10.14 10.69 14.46; Ga125 9.52 6.36 18.25; C126 8.42 4.71 16.80; C127 7.03 4.39 17.33; H128 6.96 3.36 17.68; H129 6.74 5.04 18.16; H130 6.27 4.53 16.56; H131 8.60 4.30 15.81; H132 9.20 4.25 17.43; C133 8.31 6.60 19.78; C134 7.16 7.57 19.53; H135 7.52 8.56 19.27; H136 6.52 7.24 18.71; H137 6.53 7.66 20.42; H138 7.94 5.61 20.07; H139 8.94 6.94 20.60; C140 11.45 5.96 18.24; C141 12.14 5.82 16.90; H142 13.21 5.58 17.00; H143 11.70 5.03 16.29; H144 12.10 6.76 16.33; H145 11.92 6.74 18.84; H146 11.56 5.03 18.82", "the path's end": "As4 8.56 6.72 16.13; As6 8.65 10.87 16.45; In13 6.39 6.59 14.60; In14 10.30 6.51 14.25; In16 6.59 10.57 14.83; In17 10.18 10.72 14.44; Ga125 9.23 8.72 17.59; C126 8.62 4.97 17.08; C127 7.30 4.65 17.75; H128 7.37 3.71 18.31; H129 7.00 5.44 18.44; H130 6.50 4.53 17.02; H131 8.89 4.20 16.34; H132 9.44 5.03 17.80; C133 8.15 8.51 19.25; C134 6.66 8.76 19.12; H135 6.45 9.77 18.74; H136 6.20 8.06 18.42; H137 6.13 8.66 20.07; H138 8.35 7.51 19.64; H139 8.60 9.21 19.97; C140 11.21 8.54 17.87; C141 12.13 8.17 16.72; H142 13.18 8.12 17.03; H143 11.89 7.18 16.31; H144 12.08 8.88 15.89; H145 11.51 9.51 18.28; H146 11.32 7.82 18.69"}, "run_times": ["relaxations with the learned potential PET-MAD and D3(BJ) (124 atoms): 26 s on 8 vCPUs (AMD EPYC).", "search for the step's paths with the learned potential PET-MAD and D3(BJ) (146 atoms): 3,267 s on 16 vCPUs (AMD EPYC).", "r²SCAN+rVV10 relaxation in our DFT code, with the learned potential PET-MAD choosing the steps, 4 runs (124 to 146 atoms): 107 to 520 s each on 16 vCPUs (AMD EPYC, Intel Xeon).", "r²SCAN+rVV10 single point in our DFT code, with a search for lower electronic states, 7 runs (124 to 146 atoms): 218 to 741 s each on 16 vCPUs (AMD EPYC, Intel Xeon).", "r²SCAN+rVV10 relaxation of a molecule in our DFT code, with the learned potential PET-MAD choosing the steps (22 atoms): 70 s on 8 vCPUs (AMD EPYC).", "r²SCAN+rVV10 single point of a molecule in our DFT code, with a search for lower electronic states, 2 runs (22 atoms): 33 to 147 s each on 8 vCPUs (AMD EPYC, Intel Xeon).", "r²SCAN+rVV10 search for saddles and their ends in our DFT code, with the learned potential PET-MAD choosing the steps (146 atoms): 5,455 s on 16 vCPUs (Intel Xeon).", "rev-vdW-DF2 single point of a molecule in our DFT code, with a search for lower electronic states (22 atoms): 21 s on 8 vCPUs (AMD EPYC).", "RPBE single point of a molecule in our DFT code, with a search for lower electronic states (22 atoms): 14 s on 8 vCPUs (AMD EPYC).", "HSE06-D3(BJ) single point of a molecule in our DFT code, with a search for lower electronic states (22 atoms): 16 s on one H200.", "rev-vdW-DF2 single point in our DFT code, with a search for lower electronic states (124 atoms): 139 s on 16 vCPUs (AMD EPYC).", "RPBE single point in our DFT code, with a search for lower electronic states (124 atoms): 146 s on 16 vCPUs (AMD EPYC).", "HSE06-D3(BJ) single point in our DFT code, with a search for lower electronic states (124 atoms): 46 s on one H200.", "r²SCAN+rVV10 single point in our DFT code, with a search for lower electronic states (124 atoms): 773 s on 60 vCPUs (AMD EPYC).", "rev-vdW-DF2 single points on 3 structures in our DFT code, with a search for lower electronic states (146 atoms): 842 s on 16 vCPUs (Intel Xeon).", "RPBE single points on 3 structures in our DFT code, with a search for lower electronic states (146 atoms): 701 s on 16 vCPUs (AMD EPYC).", "HSE06-D3(BJ) single points on 3 structures in our DFT code, with a search for lower electronic states (146 atoms): 141 s on one H100.", "a run of our DFT code that needed more memory (146 atoms): 1,308 s on 60 vCPUs (AMD EPYC).", "r²SCAN+rVV10 single points on 3 structures in our DFT code, with a search for lower electronic states (146 atoms): 2,341 s on 32 vCPUs (AMD EPYC).", "r²SCAN+rVV10 force constants by finite differences in our DFT code, 4 runs (124 to 146 atoms): 924 to 9,898 s each on 16 vCPUs (AMD EPYC, Intel Xeon).", "r²SCAN+rVV10 force constants by finite differences in our DFT code (22 atoms): 732 s on 8 vCPUs (AMD EPYC)."]}